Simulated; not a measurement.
{"reaction": "IrHCl2 → IrCl + HCl", "what": "Reductive elimination of H–Cl from dichlorohydridoiridium, in the gas", "about": "Each species is calculated as one uncharged molecule in vacuum, in its lowest form found, whatever its form in a real solid, liquid or vapour. Molecules are chosen to fill series, and some have never been made.", "series": ["Reductive elimination of H–Cl from MHCl2, in the gas", "Reductive elimination of H–X from IrHX2, in the gas"], "method": {"program": "Our DFT code, in Gaussian basis sets, with all electrons and scalar relativity (X2C).", "structures": "Shapes, conformers and spins were searched with the learned potential OrbMol-v2. The lowest few of each spin were then relaxed in PBE0-D3(BJ), which also gave the harmonic vibrations. That used x2c-TZVPPall on C and H, and the energies' basis on other atoms.", "energies": "Single points on those structures, each with a search for lower electronic states, in x2c-TZVPPall (quadruple zeta from K on) with added diffuse functions, and with no counterpoise correction. Open shells are unrestricted, and so is a singlet where that lowers it. Each species has the spin that is lowest in ωB97M-V, which is the main method. ωB97M(2) is a double hybrid. Its second-order term can fail badly for a partly filled d shell, above all in the first row.", "CCSD(T)": "On restricted Hartree–Fock orbitals, in x2c-TZVPPall, plus MP2's change on going to x2c-QZVPPall with added diffuse functions. Hf to Hg instead have cc-pwCVTZ-PP and cc-pwCVQZ-PP, with core potentials. The valence is correlated, with any shells just under it, and the rest is frozen. It isn't extrapolated to a complete basis. Where CCSD(T)'s reference wasn't Hartree–Fock's lowest determinant, both runs of MP2 kept that reference, by maximum overlap. ", "ωB97M-V in PySCF": "A repeat in a second code, PySCF, on the same structures, in def2-TZVPPD, which has core potentials beyond Kr and otherwise no relativity.", "thermal_terms": "An ideal gas at 1 bar, of rigid rotors with PBE0-D3(BJ)'s unscaled harmonic vibrations. The entropy of modes under about 100 cm⁻¹ is damped by Grimme's formula. Only one conformer counts, so entropies and free energies of floppy molecules are rough. All the methods share these terms, and the spin–orbit shift.", "charges_and_bond_orders": "Intrinsic charges and spin populations come from our DFT code's own form of intrinsic atomic orbitals, and bond orders are Wiberg–Mayer indices in similar orbitals.", "spin_orbit_coupling": "Its shift is that of self-consistent two-component PBE0, in a triple-zeta basis with spin–orbit core potentials on heavy atoms. A light degenerate radical has its first-order lowering instead, and a free F, Cl or Br atom has its hydride's shift plus that lowering (an atom's from our DFT code's built-in PBE atom)."}, "check_against_measurements": "This reaction counts as unchecked, as the check had too few cases like it. On 16 measured enthalpies of reductive elimination (of H2, CH4, SiH4 or a halogen, mostly from groups 13 and 14), ωB97M-V is off by a mean of 11 kJ/mol (3.7%), and passes the marks that were set beforehand.", "check_of_the_search": "Of 139 random reactions that were searched again, with 2.5 times the effort and other random starts, 0 of 263 species and 2 of 32 saddles came out over 4 kJ/mol lower. The largest fall in a barrier was 41 kJ/mol (13%). The reaction enthalpies moved by a mean of 0.1 kJ/mol (0.04%). That leaves out 1 whose repeat hadn't ended.", "doubts": ["IrCl has a degenerate ground state, whose spin–orbit lowering (about 63 kJ/mol to first order) is treated only roughly, and may be missed in part or wholly. Every method shares that error.", "Some of these results are doubtful; see the notes after them."], "products_less_reactants": {"enthalpy_at_298_K_kJ_per_mol": {"ωB97M-V": 221.7, "PBE0-D3(BJ)": 247.4, "r²SCAN-D4": 270.0, "ωB97M(2)": 243.3, "CCSD(T)": 236.3, "ωB97M-V in PySCF": 208.4}, "agreement": "The 6 values agree on its sign. They span 62 kJ/mol, or 28% of ωB97M-V's.", "its_parts_kJ_per_mol": {"ωB97M-V electronic energy": 241.3, "spin–orbit shift": -18.3, "PBE0-D3(BJ) zero-point energy": -3.8, "heating to 298 K": 2.5}, "PBE0-D3(BJ)_entropy_at_298_K_J_per_mol_K": 123, "ωB97M-V_Gibbs_energy_at_1_bar_kJ_per_mol": {"298 K": 185, "500 K": 159, "700 K": 134}, "D3(BJ)_dispersion's_part_of_PBE0's_value_kJ_per_mol": 4.8}, "barrier": {"path": "One step, in the reactant's spin, in which a hydrogen moves from the centre to the ligand, which leaves. No other mechanism was searched, and one may be faster.", "search": "It's the lowest found in 16 tries with the learned potential OrbMol-v2, refined in PBE0-D3(BJ). It was followed downhill to both sides in PBE0-D3(BJ) too. ", "check_against_measurements": "This reaction counts as unchecked, as the check had too few cases like it. A check on 9 measured activation energies (of β-hydride elimination from alkyls of B, Al and Ga, and of the decay of SiH4, Si2H6 and GeH4) missed its marks, as only 5 gave a saddle in PBE0. With ωB97M-V added for such saddles, 9 of the same cases give one, and ωB97M-V is off by a mean of 10 kJ/mol (6.3%), and most on Si2H6, whose saddle lies under its products. Its changes between like molecules are 83% off, and too few are clear for a verdict.", "notes": ["In enthalpy the saddle lies below the separate products, so parting those takes more than this barrier."], "from_the_separate_reactants_to_the_saddle_without_tunnelling": {"enthalpy_at_298_K_kJ_per_mol": {"ωB97M-V": 127.1, "PBE0-D3(BJ)": 145.5, "r²SCAN-D4": 162.5, "ωB97M(2)": 139.8, "CCSD(T)": 140.8, "ωB97M-V in PySCF": 120.0}, "agreement": "The 6 values agree on its sign. They span 42 kJ/mol, or 33% of ωB97M-V's.", "its_parts_kJ_per_mol": {"ωB97M-V electronic energy": 142.4, "spin–orbit shift": -12.1, "PBE0-D3(BJ) zero-point energy": -3.4, "heating to 298 K": 0.3}, "PBE0-D3(BJ)_entropy_at_298_K_J_per_mol_K": 7, "ωB97M-V_Gibbs_energy_at_1_bar_kJ_per_mol": {"298 K": 125, "500 K": 124, "700 K": 124}, "D3(BJ)_dispersion's_part_of_PBE0's_value_kJ_per_mol": -0.1}, "saddle_in_PBE0-D3(BJ)": {"imaginary_wavenumber_cm⁻¹": 747, "breaking": [{"bond": "Ir–H", "length_Å": 2.365, "order": 0.1}, {"bond": "Ir–Cl", "length_Å": 2.35, "order": 0.4}], "forming": [{"bond": "Cl–H", "length_Å": 1.312, "order": 0.83}], "moving_hydrogen's_intrinsic_charge_e": 0.25, "centre's_intrinsic_charge_e": 0.21, "atoms_Å": "Ir 0.000 0.000 0.000; H -1.848 0.953 1.127; Cl -2.304 0.463 -0.002; Cl 2.148 -0.317 0.086"}}, "rates": {"method": "Transition-state theory for this one path, with no tunnelling or recrossing. It's capped where the step or its reverse would outrun the collisions of hard spheres 5 Å across. It's the forward rate alone, in the high-pressure limit, so a small molecule at a reactor's pressure can be far slower, and a surface far faster. The rates aren't checked against measurements, and an error of 10 kJ/mol changes one 8-fold at 300 °C. The methods share their entropies, whose error can be tenfold too, and isn't in the spread.", "200 °C": {"log10_of_the_rate_per_s": {"ωB97M-V": -8.1, "PBE0-D3(BJ)": -11.0, "r²SCAN-D4": -13.5, "ωB97M(2)": -10.5, "CCSD(T)": -9.7}, "spread_across_methods_in_powers_of_ten": 5.3, "in_ωB97M-V": {"set_by": "the products' parting", "ΔH_kJ_per_mol": 221, "log10_of_the_prefactor_of_exp(−ΔH/RT)_per_s": 16.3}}, "300 °C": {"log10_of_the_rate_per_s": {"ωB97M-V": -3.9, "PBE0-D3(BJ)": -6.2, "r²SCAN-D4": -8.3, "ωB97M(2)": -5.9, "CCSD(T)": -5.2}, "spread_across_methods_in_powers_of_ten": 4.4, "in_ωB97M-V": {"set_by": "the products' parting", "ΔH_kJ_per_mol": 220, "log10_of_the_prefactor_of_exp(−ΔH/RT)_per_s": 16.2}}, "400 °C": {"log10_of_the_rate_per_s": {"ωB97M-V": -0.9, "PBE0-D3(BJ)": -2.9, "r²SCAN-D4": -4.7, "ωB97M(2)": -2.6, "CCSD(T)": -2.0}, "spread_across_methods_in_powers_of_ten": 3.7, "in_ωB97M-V": {"set_by": "the products' parting", "ΔH_kJ_per_mol": 220, "log10_of_the_prefactor_of_exp(−ΔH/RT)_per_s": 16.1}}}, "species": [{"species": "IrHCl2", "name": "dichlorohydridoiridium", "formula": "HCl2Ir", "spin": "triplet", "⟨S²⟩_in_ωB97M-V": 2.012, "spins_tried": ["singlet", "triplet", "quintet"], "electronic_energies_of_other_low_spins_over_this_one_kJ_per_mol": {"broken-symmetry singlet (a mixture of spins, with ⟨S²⟩ = 0.87 in ωB97M-V)": {"ωB97M-V": 22.3, "PBE0-D3(BJ)": 22.1, "r²SCAN-D4": 21.5, "ωB97M(2)": 19.9}}, "starts_relaxed": {"by the learned potential": 42, "by DFT, until clearly higher": 15}, "in_PBE0-D3(BJ)": {"bonds_to_the_centre": [{"ligand": "H", "count": 1, "distances_Å": {"Ir–H": 1.538}, "bond_order": 0.89, "relaxed_force_constant_N_per_m": 345, "ligand's_intrinsic_charge_e": 0.03}, {"ligand": "Cl", "count": 2, "distances_Å": {"Ir–Cl": 2.166}, "bond_order": 0.9, "relaxed_force_constant_N_per_m": 314, "ligand's_intrinsic_charge_e": -0.29}], "angles_degrees": {"Cl–Ir–Cl": [170], "Cl–Ir–H": [95]}, "centre's_charge_e": {"intrinsic": 0.56, "Bader": 0.72}, "centre's_intrinsic_spin_population": 1.48, "dipole_moment_D": 0.19, "highest_filled_level_eV": -7.57, "orbital_gap_eV": 2.95, "zero_point_energy_kJ_per_mol": 24.2, "entropy_at_298_K_J_per_mol_K": 320, "strongest_harmonic_infrared_bands_[cm⁻¹,km/mol]": [[125, 1], [426, 114], [563, 1], [2421, 4]], "atoms_Å": "Ir 0.000 0.000 0.000; H -0.396 0.678 -1.322; Cl -1.918 0.326 0.952; Cl 2.011 -0.486 -0.641"}}, {"species": "IrCl", "name": "iridium monochloride", "formula": "ClIr", "spin": "triplet", "⟨S²⟩_in_ωB97M-V": 2.007, "spins_tried": ["singlet", "triplet", "quintet"], "electronic_energies_of_other_low_spins_over_this_one_kJ_per_mol": {"broken-symmetry singlet (a mixture of spins, with ⟨S²⟩ = 1.00 in ωB97M-V)": {"ωB97M-V": 34.3, "PBE0-D3(BJ)": 31.5, "r²SCAN-D4": 35.3, "ωB97M(2)": 32.3}}, "starts_relaxed": {"by the learned potential": 30, "by DFT, until clearly higher": 3}, "in_PBE0-D3(BJ)": {"bonds_to_the_centre": [{"ligand": "Cl", "count": 1, "distances_Å": {"Ir–Cl": 2.146}, "bond_order": 1.13, "relaxed_force_constant_N_per_m": 291, "ligand's_intrinsic_charge_e": -0.28}], "centre's_charge_e": {"intrinsic": 0.28, "Bader": 0.35}, "centre's_intrinsic_spin_population": 1.88, "dipole_moment_D": 2.89, "highest_filled_level_eV": -6.76, "orbital_gap_eV": 3.25, "zero_point_energy_kJ_per_mol": 2.4, "entropy_at_298_K_J_per_mol_K": 256, "strongest_harmonic_infrared_bands_[cm⁻¹,km/mol]": [[406, 27]], "atoms_Å": "Ir 0.000 0.000 0.000; Cl -2.116 -0.001 -0.358"}}, {"species": "HCl", "name": "hydrogen chloride", "formula": "HCl", "smiles": "Cl", "spin": "singlet"}], "notes_on_the_results": {"doubts": ["Our DFT code warned of IrHCl2 in CCSD(T) (reference not lowest), so that method's value is less sure.", "Our DFT code warned of the saddle in CCSD(T) (reference not lowest), so that method's value is less sure."]}, "run_times": ["search over shapes, conformers and spins, with the learned potential OrbMol-v2, 3 runs (2 to 4 atoms): 9 to 28 s each on 4 vCPUs (AMD EPYC).", "PBE0-D3(BJ) relaxations and vibrations, in our DFT code, 3 runs (2 to 4 atoms): 4 to 1,960 s each on 4 vCPUs (AMD EPYC).", "single points in four functionals, with PBE0's charges and bond orders, in our DFT code, 6 runs (2 to 4 atoms): 8 to 252 s each on 4 vCPUs (AMD EPYC).", "PBE0 single points without and with spin–orbit coupling, in our DFT code, 4 runs (2 to 4 atoms): 3 to 43 s each on 4 vCPUs (AMD EPYC).", "CCSD(T) in a triple-zeta basis, and MP2 in a quadruple-zeta one, in our DFT code, 5 runs (2 to 4 atoms): 57 to 804 s each on 8 vCPUs (AMD EPYC, Intel Xeon).", "CCSD(T) in a triple-zeta basis, and MP2 in a quadruple-zeta one, in our DFT code (2 atoms): 3 s on 4 vCPUs (AMD EPYC).", "search for the saddle point, with the learned potential OrbMol-v2 (4 atoms): 57 s on 4 vCPUs (AMD EPYC).", "PBE0-D3(BJ) saddle search and vibrations, in our DFT code (4 atoms): 1,077 s on 4 vCPUs (AMD EPYC)."]}